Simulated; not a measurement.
{"formula": "Rb3Bi3US8", "space_group": "R-3m", "property": "Bader charges", "method": {"name": "r²SCAN+rVV10, with Bader's analysis of the density", "program": "our DFT code", "known_error": "In our tests on over 100 crystals, our DFT code's and VASP's mean charges of an element differed by 0.01 e in the median, and by about 0.3 e at most, in perchlorates, where our DFT code's match a calculation with all the electrons."}, "notes": ["A Bader charge is not an oxidation state: in a salt it's usually smaller, and in an alloy it also counts how the atoms share the space.", "Our own script averages the atoms' charges, and gives any maximum of the density on a bond between two like atoms of a non-metal or metalloid to those atoms.", "The values leave out spin–orbit coupling.", "The remaining notes are on the crystal's structure and ground state.", "A partly filled 5f shell has several states in r²SCAN, and a calculation can end in one that is up to 0.1 eV per atom above the lowest, with another gap and another ranking of the magnetic orders.", "The ground state's moments on uranium are the spins alone, without the orbital moments that spin–orbit coupling brings. The real moments on uranium, and their order, may be quite different, or they may vanish.", "r²SCAN puts the filled 5f levels of uranium too high and the empty ones too low, so the real gap may be much wider than r²SCAN's.", "The ground state's band edges weren't searched for again with spin–orbit coupling, so its gap with that may be too wide. The ground state's two gaps alone don't show whether spin–orbit coupling has inverted the bands.", "With spin–orbit coupling a gap in r²SCAN+rVV10 is usually too narrow, unless the bands are inverted, so it needn't be nearer the real one than the gap without.", "r²SCAN+rVV10 can choose the wrong magnetic order, or give one to a crystal that really has none."], "caution": "The crystal's structure or ground state is in some doubt; see the notes after the results.", "structure": {"cell": {"a": 8.178, "c": 23.296}, "sites": [["Rb", "9d", 0.5, 0, 0.5], ["Bi", "9e", 0.5, 0, 0], ["U", "3a", 0, 0, 0], ["S", "6c", 0, 0, 0.2659], ["S", "18h", 0.1609, 0.8391, 0.0645]], "relaxed_in": "r²SCAN+rVV10", "starting_structure": "a calculated one from the Alexandria database"}, "values": {"mean_charges_e": {"Rb": 0.81, "Bi": 1.39, "U": 2.11, "S": -1.09}, "mean_basin_volumes_Å3": {"Rb": 28.2, "Bi": 22.2, "U": 19.8, "S": 32.6}}, "ground_state": {"method": "r²SCAN+rVV10", "program": "our DFT code", "energy_above_hull_meV_per_atom": 3, "magnetic_order": "antiferromagnetic"}, "notes_on_the_results": {"notes": ["The basins leave out 4% of the cell, where the density is under 0.001 electrons per bohr³.", "The remaining notes are on the crystal's structure and ground state.", "In its magnetic order, a distortion strains the crystal by up to 0.2%, which is averaged out in the structure that is given."]}, "run_times": {"this_property": ["Our DFT code, r²SCAN+rVV10 single point with Bader charges (30 atoms, 48 k-points, spin-polarised): 2.5 min on 16 vCPUs (AMD EPYC)."]}}